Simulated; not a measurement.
{"formula": "NbCoRu", "space_group": "C2/m", "property": "relaxed structure and formation energy", "method": {"name": "r²SCAN", "program": "dft", "known_error": "On magnetic metals in our tests, it missed measured formation enthalpies by 0.08 eV per atom and volumes by 2% on average. Its competing phases and elements may have used any of our builds. Put on one zero, their energies agreed within 0.13 meV per atom in nine of ten, but about one magnetic run in fifty ended in another state."}, "notes": ["A learned potential took the relaxation's first steps, and DFT finished it. No distortion of lower symmetry was looked for, except any that an order of spins or orbitals brings, so the crystal may be unstable against one.", "The hull is built from a list of measured and predicted phases of these elements, in the same method. Most of those were relaxed by a learned potential and then loosely by DFT, which in a few left the potential's cell as it was.", "In our tests the cohesive energies of 22 transition metals missed by 0.4 eV per atom on average, and a compound carries its elements' errors in proportion.", "The states at the Fermi level are averaged over about 0.1 eV.", "A label such as Ru1 counts that element's sites, in the structure's order.", "The formation energy is relative to bcc Nb, ferromagnetic fcc Co (lower in r²SCAN than its usual form) and hcp Ru.", "r²SCAN puts the magnetic metals Cr, Fe and Co too low in energy beside many of their compounds, so one that has been made can seem unstable, most of all where that element is among its competing phases. In our tests, the formation energies of CoSb, Co₂P, Zr₂Co, HfCo₂, FeGe, FeSi and Cr₃Si lay about 0.1 to 0.2 eV per atom above measured ones, but those of Pt's alloys with Cr or Fe (CrPt₃, FePt, FePt₃ and Fe₃Pt) lay about as far below.", "r²SCAN can give a metal moments that are too large, or that the real one lacks, and can choose the wrong order."], "caution": "Some of these results are doubtful; see the notes after them.", "structure": {"cell": {"a": 8.158, "b": 3.897, "c": 5.452, "beta": 103.82}, "sites": [["Nb", "4i", 0.3485, 0, 0.1986], ["Co", "4i", 0.3252, 0, 0.6684], ["Ru", "2a", 0, 0, 0], ["Ru", "2c", 0, 0, 0.5]], "relaxed_in": "r²SCAN", "before_relaxation": {"source": "a calculated one from the Alexandria database", "space_group": "C2/m", "cell": {"a": 8.335, "b": 3.875, "c": 5.451, "beta": 105.28}, "sites": [["Nb", "4i", 0.3474, 0, 0.1971], ["Co", "4i", 0.3253, 0, 0.6645], ["Ru", "2a", 0, 0, 0], ["Ru", "2c", 0, 0, 0.5]]}}, "values": {"formation_energy_eV_per_atom": -0.102, "energy_above_hull_meV_per_atom": 104, "cohesive_energy_eV_per_atom": 5.92, "band_gap_eV": 0.0, "states_at_fermi_level_per_eV_per_atom": 0.69, "unenhanced_sommerfeld_coefficient_mJ_per_K2_per_mol_of_atoms": 1.62, "density_g_per_cm3": 9.98, "volume_Å3_per_atom": 14.03, "magnetic_order": "antiferromagnetic", "kind_of_order_is_decided_in_this_method": true, "net_moment_μB_per_formula_unit": 0.0, "dimensions_of_bonding": 3, "is_polar": false, "nearest_neighbours_Å": {"Co–Ru": 2.59, "Nb–Co": 2.59, "Nb–Ru": 2.66}, "neighbours": {"Nb": "5 Co (1 at 2.59, 3 at 2.61 and 1 at 2.85 Å), 5 Ru (2 at 2.66, 2 at 2.67 and 1 at 2.79 Å) and 2 Nb at 3.07 Å [cuboctahedron]", "Co": "5 Nb (1 at 2.59, 3 at 2.61 and 1 at 2.85 Å), 5 Ru (1 at 2.59, 2 at 2.70 and 2 at 2.80 Å) and 2 Co at 2.76 Å [cuboctahedron]", "Ru1": "6 Nb (4 at 2.67 and 2 at 2.79 Å), 2 Ru at 2.73 Å and 4 Co at 2.80 Å [cuboctahedron]", "Ru2": "6 Co (2 at 2.59 and 4 at 2.70 Å), 4 Nb at 2.66 Å and 2 Ru at 2.73 Å [cuboctahedron]"}, "lowest_mixture_of_other_formulas": [{"formula": "NbRu", "space_group": "Immm", "share_of_atoms": 0.667, "formation_energy_eV_per_atom": -0.309, "structure_is_by_analogy": true}, {"formula": "Co", "share_of_atoms": 0.333}], "energy_above_that_mixture_meV_per_atom": 104}, "notes_on_the_results": {"notes": ["Another structure of this formula, one from OQMD in space group P6_3/mmc, lies 68 meV per atom below the crystal. That structure has a formation energy of −0.170 eV per atom and 13.6 Å³ per atom, and is listed with 6 atoms in its primitive cell. On its own mesh of k-points, that structure's gap is zero in r²SCAN.", "In its magnetic order, a distortion strains the crystal by up to 0.4% and shifts atoms by up to 0.02 Å, which is averaged out in the structure that is given."]}, "run_times": {"relaxation_and_ground_state": ["The learned potential PET-OMat, first guess at the structure, which DFT may not use (6 atoms): 10 s on 4 vCPUs (AMD EPYC).", "r²SCAN single point, 6 runs (6 atoms): from 16 s (120 k-points, spin-polarised) to 52 s (576 k-points, spin-polarised, light settings) on 4 vCPUs (Intel Xeon), summing to 3.1 min.", "r²SCAN single point, 15 runs (spin-polarised): from 15 s (12 atoms, 288 k-points, light settings) to 75 s (12 atoms, 648 k-points) on 16 vCPUs (Intel Xeon), summing to 8.2 min.", "r²SCAN relaxation, 4 runs (spin-polarised): from 24 s (6 atoms, 480 k-points, 7 steps) to 86 s (12 atoms, 270 k-points, 7 steps) on 16 vCPUs (Intel Xeon), summing to 3.4 min.", "r²SCAN single point with band energies, 2 runs (12 atoms, 648 k-points, bands at 377 k-points, spin-polarised): 90 s to 1.7 min each on 16 vCPUs (Intel Xeon).", "Together these used 4.1 vCPU-hours."]}}